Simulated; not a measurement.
{"formula": "AgRuF5", "space_group": "C2/c", "property": "band gap and magnetic moments under pressure", "method": {"name": "r²SCAN, from cells of slightly less and more volume with the shape and atoms relaxed, at 0 K", "program": "dft", "known_error": "In our tests of r²SCAN on nine mostly stiff crystals without moments, the gap's dE/d ln V was on average 1.0 eV from the measured one and its dE/dP 7 meV per GPa, though a soft crystal's error per GPa can be many times that, and those tests say nothing of a magnet's slopes."}, "notes": ["The remaining notes are on the crystal's structure and ground state.", "r²SCAN can choose the wrong magnetic order, or give one to a crystal that really has none."], "caution": "Some of these results are doubtful; see the notes after them.", "structure": {"cell": {"a": 9.015, "b": 6.755, "c": 7.583, "beta": 111.43}, "sites": [["Ag", "4e", 0, 0.4711, 0.25], ["Ru", "4a", 0, 0, 0], ["F", "4e", 0, 0.0874, 0.25], ["F", "8f", 0.0519, 0.2776, 0.9847], ["F", "8f", 0.2158, 0.0645, 0.6117]], "relaxed_in": "r²SCAN", "starting_structure": "a calculated one from the Alexandria database"}, "values": {"gap_slope_with_pressure_meV_per_GPa": null, "gap_slope_with_log_volume_eV": null, "least_direct_gap_slope_with_log_volume_eV": 0.13, "log_moment_slope_with_log_volume": 0.17, "hydrostatic_bulk_modulus_GPa": 12.3}, "ground_state": {"method": "r²SCAN", "program": "dft", "energy_above_hull_meV_per_atom": 15, "band_gap_eV": 0.75, "magnetic_order": "antiferromagnetic"}, "notes_on_the_results": {"notes": ["With 2% less and more volume (steps of 0.02 in ln V), and the shape and atoms relaxed, in the same magnetic order, the pressure changes by +0.30 and −0.19 GPa, which is a bulk modulus of 12.3 GPa. Each 1% of volume changes a by 0.79%, b by 0.37% and c by 0.11%, and the angles too.", "The r²SCAN gap changes by 0 meV when squeezed and by −19 meV when stretched. Those make no single slope, as the top of the valence bands moves to another k-point when stretched. The squeezed side alone gives a dE/d ln V of −0.02 eV and the stretched side −0.97, and neither counts as a result.", "The least direct gap changes by −5 meV when squeezed and by 0 meV when stretched, so its dE/d ln V is 0.13 eV and its dE/dP is −10.9 meV per GPa. The two sides differ, so that slope is rough.", "The integral of the spin density's size, which is 0.30 μB per atom, changes by −0.36% when squeezed and by +0.30% when stretched, so d ln m/d ln V is 0.17.", "Its elastic constants didn't settle whether the structure is mechanically stable, and these results are for it with its symmetry kept.", "A slope of under 1 eV in the volume is within the method's error, so even its sign is unsure.", "The remaining notes are on the crystal's structure and ground state.", "The crystal lies 15 meV per atom above another structure of this formula, one built by analogy with a form of AgGeF₅, in space group C2/c too but with its atoms arranged differently.", "Without a U, the gap in r²SCAN of a compound with moments on an open d shell can be several times too narrow.", "The ground state leaves out spin–orbit coupling, which is strong on Ru, and can change or remove the moments, and with them the order and any gap."]}, "run_times": {"this_property": ["r²SCAN relaxation in a fixed cell, 9 runs (14 atoms, 192 k-points, spin-polarised): from 29 s (1 step) to 1.7 min (6 steps) on 16 vCPUs (AMD EPYC), summing to 11 min.", "r²SCAN single point with band energies, 3 runs (14 atoms, 192 k-points, bands at 90 k-points, spin-polarised): 25 to 29 s each on 16 vCPUs (AMD EPYC), summing to 79 s.", "Together these used 3.4 vCPU-hours."]}}